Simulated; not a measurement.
{"formula": "MnFe2AlC", "space_group": "C2/m", "property": "plasma frequency and Fermi velocity", "method": {"name": "r²SCAN", "program": "The DFT code and BoltzTraP2 26.3.1", "known_error": "In our tests on 28 metals, its plasma frequencies missed the measured ones by 13% in the median and were mostly too high, most of all in the magnets Fe and FeSn, at 1.7 and 2.6 times the measured."}, "notes": ["BoltzTraP2 interpolated the bands from 1412 irreducible k-points. The sums over the Fermi surface are at 300 K, without spin–orbit coupling. The plasma frequency is Drude's, unscreened. All electrons are taken to have one mean free path λ, which isn't calculated. Correlations that make electrons heavier are left out.", "These are the figures of the magnetic order that is given, and can change much with that order.", "The remaining notes are on the crystal's structure and ground state.", "r²SCAN puts the magnetic metals Cr, Fe and Co too low in energy beside many of their compounds, so one that has been made can seem unstable, most of all where that element is among its competing phases.", "r²SCAN can give a metal moments that are too large, or that the real one lacks, and can choose the wrong order."], "caution": "The crystal's structure or ground state is in some doubt; see the notes after the results.", "values": {"plasma_frequency_eV": 2.58, "rms_fermi_velocity_1e5_m_per_s": 3.07, "resistivity_times_mean_free_path_1e-16_ohm_m2": 23.4, "lowest_plasma_frequency_eV": 2.32, "highest_plasma_frequency_eV": 2.91, "resistivity_times_mean_free_path_along_best_axis_1e-16_ohm_m2": 18.1, "resistivity_times_mean_free_path_along_worst_axis_1e-16_ohm_m2": 29.2}, "structure": {"cell": {"a": 5.59, "b": 5.281, "c": 3.909, "beta": 92.58}, "sites": [["Mn", "2a", 0, 0, 0], ["Fe", "4f", 0.25, 0.25, 0.5], ["Al", "2b", 0, 0.5, 0], ["C", "2c", 0, 0, 0.5]], "relaxed_in": "r²SCAN", "starting_structure": "a calculated one from the Open Quantum Materials Database"}, "ground_state": {"method": "r²SCAN", "program": "dft", "energy_above_hull_meV_per_atom": 77, "magnetic_order": "antiferromagnetic"}, "notes_on_the_results": {"notes": ["The plasma frequency is 2.91 eV along b, 2.48 at 9° from [101] and 2.32 at 11° from [10−1], with a root mean square of 2.58. On their own k-mesh, these sums have 0.31 states per eV and atom at the Fermi level.", "The resistivity times λ is 18.1 × 10⁻¹⁶ Ω m² along b, 25.7 at 12° from [101] and 29.2 at 9° from [10−1], with a harmonic mean of 23.4.", "The remaining notes are on the crystal's structure and ground state.", "The crystal's relaxation began in space group P4/mmm with 5 atoms in the primitive cell, and didn't keep that symmetry.", "Against the structure on which the magnetic orders were first compared, the lowest one's relaxation strains the crystal by up to 5.1%."]}, "run_times": {"this_property": ["r²SCAN single point with band energies, 6 runs (10 atoms, 800 k-points, spin-polarised): from 19 s (bands at 320 k-points) to 36 s (bands at 706 k-points) on 16 vCPUs (AMD EPYC), summing to 3.0 min.", "BoltzTraP2, band interpolation and Boltzmann transport, 3 runs (10 atoms, 12 bands): from 9 s (184 irreducible k-points) to 21 s (1,412 irreducible k-points) on 4 vCPUs (AMD EPYC), summing to 41 s.", "Together these used 52 vCPU-minutes."]}}